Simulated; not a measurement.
{"formula": "C5H7N3O3", "space_group": "P2_1/c", "property": "refractive index and optical absorption", "method": {"name": "r²SCAN+rVV10 by independent particles, moved to HSE06's gap, without excitons, local fields, phonons or spin–orbit coupling", "program": "dft", "known_error": "In our tests on three crystals of molecules or rare-gas atoms the refractive index was 6 to 9% too high, partly because their relaxed cells are denser than the measured ones."}, "notes": ["Local fields, which are strong in a molecule or a molecular ion, would lower the index most along its bonds, and can halve the birefringence, though they hardly changed a carbonate's.", "The nitrate ion also absorbs light near 4.1 eV, by an excitation within the ion, which a band gap leaves out (in water at 303 nm: Holliman et al., 2017, Sci. Rep. 7, 11105).", "The onsets rest on HSE06's gap, which is too narrow in such crystals, and leave out excitons, which lower a real edge and so take back much of that error, or reverse it. In our two tests, that gap lay 0.3 and 0.4 eV above the measured edge of absorption.", "Coordinates of k are in the reciprocal axes of the conventional cell.", "The remaining notes are on the crystal's structure and ground state.", "In a crystal of molecules, the gap in r²SCAN+rVV10 was typically 35 to 45% narrower than by G₀W₀ in our tests."], "values": {"refractive_index_at_long_wavelengths": 1.75, "electronic_permittivity": 3.07, "refractive_index_at_589_nm": 1.8, "refractive_index_at_589_nm_by_polarisation": {"along b": 1.52, "at 4° from c": 1.77, "nearly perpendicular to the bc plane": 2.06}, "birefringence_at_long_wavelengths": 0.48, "birefringence_at_589_nm": 0.546, "abbe_number": 22, "onset_of_direct_absorption_at_1_per_μm_eV": 4.68, "onset_above_band_gap_eV": 0.08, "onset_of_direct_absorption_at_10_per_μm_eV": 4.74, "direct_absorption_at_589_nm_per_μm": 0, "efficiency_of_an_ideal_solar_cell_0.5_μm_thick_by_direct_absorption_percent": 0.0}, "structure": {"cell": {"a": 9.192, "b": 6.729, "c": 10.547, "beta": 94.64}, "sites": [["C", "4e", 0.1317, 0.1143, 0.145], ["C", "4e", 0.1972, 0.0378, 0.2612], ["C", "4e", 0.2261, 0.1702, 0.0511], ["C", "4e", 0.3455, 0.0291, 0.2805], ["C", "4e", 0.3736, 0.1569, 0.0766], ["H", "4e", 0.0563, 0.7004, 0.456], ["H", "4e", 0.0804, 0.5914, 0.3096], ["H", "4e", 0.13, -0.0114, 0.3348], ["H", "4e", 0.1814, 0.2241, 0.9595], ["H", "4e", 0.4006, 0.5239, 0.8685], ["H", "4e", 0.4505, 0.1996, 0.0089], ["H", "4e", 0.4561, 0.579, 0.29], ["O", "4e", 0.1123, 0.6252, 0.0943], ["O", "4e", 0.2735, 0.5449, 0.2465], ["O", "4e", 0.3435, 0.6555, 0.0674], ["N", "4e", 0.0121, 0.6313, 0.3761], ["N", "4e", 0.2435, 0.6098, 0.1345], ["N", "4e", 0.4318, 0.0895, 0.1902]], "relaxed_in": "r²SCAN+rVV10", "starting_structure": "a measured one from the Crystallography Open Database"}, "ground_state": {"method": "r²SCAN+rVV10", "program": "dft", "energy_above_hull_meV_per_atom": 359, "magnetic_order": "none"}, "notes_on_the_results": {"notes": ["Every transition is moved up by 0.87 eV, which makes the least direct gap 4.60 eV, as in HSE06. That is also its band gap.", "The transition across r²SCAN+rVV10's least direct gap, at the zone-boundary point k = (0.5, 0, 0), is forbidden or nearly so: its Kane energy 2|p|²/m is under 0.01 eV. The first transition at that point whose mean Kane energy is 1 eV or more lies 0.32 eV higher.", "Some polarisation reaches 1 per μm at 4.67 eV, and at 4.77 eV all of them do, a spread of 0.11 eV. The first polarisation lies at 28° from a and the last at 12° from c, 78° apart.", "Up to 12 eV, the mean ε₂, smoothed by 0.1 eV, has peaks of 5.9 at 5.1 eV, 7.3 at 6.5 eV, 0.83 at 8.6 eV and 1.3 at 10.3 eV.", "The remaining notes are on the crystal's structure and ground state.", "Its volume ends 5% smaller than in the measured structure from which it began. The calculation leaves out thermal and zero-point expansion."]}, "run_times": {"this_property": ["HSE06 single point with band energies (72 atoms, 12 k-points, bands at 7 k-points): 44 s on 32 vCPUs (Intel Xeon).", "r²SCAN+rVV10 single point with independent-particle optics (72 atoms, 32 k-points, 16-point k-mesh for the optics, 284 bands, k·p interpolation between the k-points): 38 s on 16 vCPUs (AMD EPYC).", "r²SCAN+rVV10 single point with independent-particle optics (72 atoms, 32 k-points, 1 k-point for the optics, 105 empty bands): 54 s on 16 vCPUs (Intel Xeon).", "Together these used 48 vCPU-minutes."]}}